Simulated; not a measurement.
{"formula": "LaNpO4(OH)2", "space_group": "P-1", "property": "relaxed structure and formation energy", "method": {"name": "r²SCAN", "program": "dft", "known_error": "On compounds of Pa to Cm in our tests, with or without rVV10, it missed over 50 measured formation enthalpies by 0.07 to 0.08 eV per atom and 147 volumes by 2.2% on average."}, "notes": ["A learned potential took the relaxation's first steps, and DFT finished it. No distortion of lower symmetry was looked for, except any that an order of spins or orbitals brings, so the crystal may be unstable against one.", "The values with spin–orbit coupling rest on a further run, with no atom moved. All the others leave it out. With Pa to Cm we haven't tested the coupling's effect on the formation energy against measurement, and it can differ much between functionals and between programs.", "The hull is built from a list of measured and predicted phases of these elements, in the same method. Most of those were relaxed by a learned potential and then loosely by DFT, which in a few left the potential's cell as it was.", "In our tests the cohesive energies of Th to Cm missed by up to 1 eV per atom.", "The formation energy leaves out zero-point energy, which matters with so much hydrogen.", "A label such as O1 counts that element's sites, in the structure's order.", "Our list of phases has no other structure of this formula, so none was compared.", "Neptunium has no stable isotope, so this crystal is radioactive.", "Where empty 5f levels set the gap, that in r²SCAN can be far narrower than a hybrid functional's, and we haven't tested it against measurement.", "With spin–orbit coupling a gap in r²SCAN is usually too narrow, so it needn't be nearer the real one than the gap without."], "structure": {"cell": {"a": 5.153, "b": 5.29, "c": 6.168, "alpha": 64.35, "beta": 68.65, "gamma": 63.91}, "sites": [["La", "1a", 0, 0, 0], ["Np", "1h", 0.5, 0.5, 0.5], ["O", "2i", 0.0779, 0.739, 0.7343], ["O", "2i", 0.2811, 0.5484, 0.2866], ["O", "2i", 0.4304, 0.1372, 0.7164], ["H", "2i", 0.0978, 0.2531, 0.2964]], "relaxed_in": "r²SCAN", "before_relaxation": {"source": "a calculated one from the Alexandria database", "space_group": "P-1", "cell": {"a": 5.152, "b": 5.447, "c": 6.027, "alpha": 65.61, "beta": 69.89, "gamma": 65.76}, "sites": [["La", "1a", 0, 0, 0], ["Np", "1h", 0.5, 0.5, 0.5], ["O", "2i", 0.0879, 0.7334, 0.7337], ["O", "2i", 0.2704, 0.5544, 0.2794], ["O", "2i", 0.4164, 0.1529, 0.7174], ["H", "2i", 0.0795, 0.3009, 0.2783]]}}, "values": {"formation_energy_eV_per_atom": -2.453, "energy_above_hull_meV_per_atom": 50, "cohesive_energy_eV_per_atom": 5.45, "band_gap_eV": 1.45, "gap_is_direct": false, "least_direct_gap_eV": 1.49, "density_g_per_cm3": 5.92, "volume_Å3_per_atom": 13.29, "magnetic_order": "none", "formation_energy_with_spin_orbit_eV_per_atom": -2.486, "band_gap_with_spin_orbit_eV": 1.23, "least_direct_gap_with_spin_orbit_eV": 1.29, "dimensions_of_bonding": 3, "is_polar": false, "nearest_neighbours_Å": {"O–H": 0.97, "Np–O": 1.9, "La–O": 2.4}, "neighbours": {"La": "6 O (2 at 2.40, 2 at 2.45 and 2 at 2.47 Å) [LaO₆ octahedron, angles 84 to 96°]", "Np": "6 O (2 at 1.90, 2 at 1.91 and 2 at 2.30 Å) [NpO₆ octahedron, uneven bonds]", "O1": "1 H at 0.97 Å, 1 Np at 2.30 Å and 1 La at 2.40 Å", "O2": "1 Np at 1.90 Å and 1 La at 2.47 Å", "O3": "1 Np at 1.91 Å and 1 La at 2.45 Å", "H": "1 O at 0.97 Å, facing 1 O at 2.12 Å (O–H···O 139°)"}, "shortest_distances_of_other_pairs_Å": {"La–Np": 3.98}, "lowest_mixture_of_other_formulas": [{"formula": "La2Np2O9", "space_group": "P-1", "share_of_atoms": 0.65, "formation_energy_eV_per_atom": -3.366, "structure_is_by_analogy": true}, {"formula": "H2O", "space_group": "Cmc2_1", "share_of_atoms": 0.3, "formation_energy_eV_per_atom": -1.045, "structure_is_from": "the Materials Project"}, {"formula": "O2", "space_group": "C2/m", "share_of_atoms": 0.05, "formation_energy_eV_per_atom": -0.028, "structure_is_from": "the Materials Project"}], "energy_above_that_mixture_meV_per_atom": 50}, "notes_on_the_results": {"notes": ["Through its 6 O, La shares corners with 6 Np. Through its 6 O, Np shares corners with 6 La.", "The formation energy is relative to double hcp La, α-Np, O₂ molecules and H₂ molecules.", "No moments survive from a start with parallel spins.", "The band gap is indirect, from Γ to the zone-boundary point k = (0.5, 0.5, 0.5). The least direct gap lies at Γ. Here k is in the reciprocal axes of the conventional cell."]}, "run_times": {"relaxation_and_ground_state": ["The learned potential PET-OMat, first guess at the structure, which DFT may not use (10 atoms): 13 s on 4 vCPUs (AMD EPYC).", "r²SCAN single point, 2 runs (10 atoms): 10 s (48 k-points) and 44 s (80 k-points, spin-polarised) on 4 vCPUs (Intel Xeon).", "r²SCAN single point, 2 runs (10 atoms): 13 s (294 k-points) and 47 s (80 k-points, spin-polarised) on 16 vCPUs (Intel Xeon).", "r²SCAN relaxation (10 atoms, 80 k-points, 15 steps): 50 s on 16 vCPUs (Intel Xeon).", "r²SCAN single point with band energies (10 atoms, 80 k-points, bands at 251 k-points): 10 s on 16 vCPUs (Intel Xeon).", "r²SCAN single point with band energies, 2 runs (10 atoms, 80 k-points): 17 s (bands at 15 k-points) and 19 s (bands at 66 k-points) on 4 vCPUs (Intel Xeon).", "r²SCAN+SOC single point with band energies, 2 runs (10 atoms, 48 k-points): 16 s (bands at 13 k-points) and 1.8 min (with a search for the band edges over many further k-points) on 16 vCPUs (Intel Xeon).", "Together these used 71 vCPU-minutes."]}}